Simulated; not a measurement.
{"formula": "CaZnSn", "space_group": "P6_3mc", "property": "Seebeck coefficient against doping and temperature", "of": {"carriers": "holes"}, "method": {"name": "Boltzmann equation at a constant relaxation time, on r²SCAN's bands with spin–orbit coupling", "program": "The DFT code and BoltzTraP2 26.3.1", "known_error": "In our tests on six undoped semimetals at 300 K, it had the wrong sign in four, and missed the measured coefficients by 9 to 177 μV/K. In later tests with the DFT code on ScAs and WSi₂, whose bands overlap by over 1 eV, it had the right signs, and missed their small coefficients by up to 7 μV/K. Our only test on a doped crystal whose bands overlap by over 0.1 eV in r²SCAN was Cu₃SbSe₄, which is really a semiconductor, and there it missed measured coefficients by up to 340 μV/K."}, "notes": ["BoltzTraP2 interpolated the bands from 654 k-points that symmetry leaves distinct, and misses further points near the edges by about 2 meV.", "Each mass is that of one parabolic band with as many holes and the same conductivity or Seebeck coefficient. Those are of the holes alone, and count the undoped crystal's own among them.", "The values without an axis are for grains of all orientations side by side.", "While one sign of carrier conducts, the coefficient depends on how the relaxation time changes with energy, and not on its length. The second set of values has scattering in proportion to the density of states, which in doped crystals missed measurements by more, nearly always falling short, and sometimes had the wrong sign. Among undoped semimetals it had the measured sign in CoSi, NbP, NbAs, TaAs and ScAs, but on r²SCAN's bands not in Fe₂VAl.", "Doping only moves the Fermi level in the static crystal's bands, which is crude at 10²¹ per cm³. Phonon drag and polarons are left out, and whether the crystal can be so doped or so heated isn't calculated."], "caution": "Some of these results are doubtful; see the notes after them.", "values": {"net_doping_per_cm3": [1e+18, 1e+19, 1e+20, 1e+21], "seebeck_coefficient_microvolt_per_K": {"300 K": [-17, -16, -14, 16], "600 K": [-30, -29, -24, 30], "900 K": [-37, -37, -29, 40]}, "seebeck_coefficient_with_scattering_by_density_of_states_microvolt_per_K": {"300 K": [-2, -1, 1, -1], "600 K": [6, 7, 12, 2], "900 K": [13, 13, 17, 8]}, "seebeck_coefficient_by_axis_microvolt_per_K": {"a": {"300 K": [-23, -23, -21, 15], "600 K": [-42, -41, -36, 28], "900 K": [-53, -53, -46, 36]}, "c": {"300 K": [8, 8, 10, 17], "600 K": [17, 17, 21, 34], "900 K": [26, 26, 31, 49]}}, "conductivity_over_relaxation_time_1e18_per_ohm_m_s": {"300 K": [54, 53, 51, 72], "600 K": [56, 56, 53, 72], "900 K": [60, 60, 58, 73]}, "conductivity_over_relaxation_time_by_axis_1e18_per_ohm_m_s": {"a": {"300 K": [64, 64, 59, 73], "600 K": [67, 67, 62, 73], "900 K": [72, 72, 68, 74]}, "c": {"300 K": [33, 33, 34, 70], "600 K": [34, 34, 35, 70], "900 K": [37, 37, 38, 71]}}, "undoped_seebeck_coefficient_microvolt_per_K": {"300 K": -17, "600 K": -30, "900 K": -37}, "undoped_seebeck_coefficient_with_scattering_by_density_of_states_microvolt_per_K": {"300 K": -2, "600 K": 6, "900 K": 13}, "undoped_seebeck_coefficient_by_axis_microvolt_per_K": {"a": {"300 K": -23, "600 K": -42, "900 K": -53}, "c": {"300 K": 8, "600 K": 17, "900 K": 26}}, "undoped_conductivity_over_relaxation_time_1e18_per_ohm_m_s": {"300 K": 54, "600 K": 56, "900 K": 60}, "undoped_conductivity_over_relaxation_time_by_axis_1e18_per_ohm_m_s": {"a": {"300 K": 64, "600 K": 67, "900 K": 72}, "c": {"300 K": 33, "600 K": 34, "900 K": 37}}, "undoped_carriers_of_each_sign_per_cm3": {"300 K": 2.6e+20, "600 K": 2.8e+20, "900 K": 3.2e+20}, "fermi_level_below_the_valence_band_top_eV": {"300 K": [0.46, 0.46, 0.49, 0.82], "600 K": [0.47, 0.47, 0.5, 0.81], "900 K": [0.48, 0.48, 0.51, 0.8]}, "conductivity_mass_in_electron_masses": {"300 K": [0.27, 0.27, 0.28, 0.39], "600 K": [0.28, 0.28, 0.29, 0.39], "900 K": [0.29, 0.29, 0.3, 0.4]}, "seebeck_mass_in_electron_masses": {"300 K": [0.36, 0.36, 0.37, 0.52], "600 K": [0.36, 0.36, 0.38, 0.52], "900 K": [0.38, 0.38, 0.39, 0.53]}, "highest_power_factor_over_relaxation_time_1e10_W_per_m_K2_s": {"300 K": 1.7, "600 K": 6.5, "900 K": 12}, "doping_at_that_power_factor_per_cm3": {"300 K": 1e+21, "600 K": 1e+21, "900 K": 1e+21}, "seebeck_coefficient_at_that_power_factor_microvolt_per_K": {"300 K": 16, "600 K": 30, "900 K": 40}, "overlap_of_these_bands_eV": 0.63}, "structure": {"cell": {"a": 4.644, "c": 7.579}, "sites": [["Ca", "2a", 0, 0, 0], ["Zn", "2b", "1/3", "2/3", 0.1882], ["Sn", "2b", "1/3", "2/3", 0.7802]], "relaxed_in": "r²SCAN", "starting_structure": "a measured one from the Crystallography Open Database"}, "ground_state": {"method": "r²SCAN", "program": "dft", "energy_above_hull_meV_per_atom": 0, "magnetic_order": "none"}, "notes_on_the_results": {"notes": ["The undoped crystal's own electrons and holes change the coefficient by 10 μV/K or more up to 10²⁰ per cm³ at 300 K, up to 10²⁰ at 600 K and up to 10²⁰ at 900 K, and the second set's often at heavier doping and lower temperature too. Those values, of which some even have their sign reversed, hang on the overlap, and on giving electrons and holes the same relaxation time. r²SCAN can close a real gap.", "The bands have an overlap of 0.63 eV, against an overlap of 0.62 eV without spin–orbit coupling. A narrow gap or an overlap can change much with the method, and these results with it.", "Within 0.3 eV of their top, the valence bands have maxima at Γ (one valley) and at a point near k = (0.02, 0, 0) (one valley, with one spin, 0.03 eV lower). Here k is in the reciprocal axes of the conventional cell. Valleys with a barrier of under 15 meV between them count as one. Where the coupling parts the spins, a valley that is named for a point may lie beside it.", "If the real crystal has a gap, even HSE06 may leave it too narrow or closed, since the structure was relaxed without one, which can move the bonds that set it.", "The undoped values hang on the overlap, and the coefficient above all on the assumption that electrons and holes have the same relaxation time. At 600 and 900 K the two sets disagree even in its sign, so the bands alone don't settle it.", "The highest power factor is sought among the dopings of 10¹⁷ to 10²¹ per cm³ that give the coefficient the carriers' own sign, and leave the Fermi level within 0.5 eV of the overlap. At 300, 600 and 900 K it is still rising at one of those limits. At 300, 600 and 900 K its coefficient is under 100 μV/K in size, so the carriers' own conduction of heat would leave a poor thermoelectric."]}, "run_times": {"this_property": ["r²SCAN+SOC single point with band energies, 4 runs (6 atoms, 486 k-points): from 15 s (bands at 30 k-points) to 71 s (bands at 246 k-points) on 16 vCPUs (AMD EPYC), summing to 2.9 min.", "BoltzTraP2, band interpolation and Boltzmann transport (6 atoms, 20 bands, 654 irreducible k-points): 36 s on 4 vCPUs (Intel Xeon).", "BoltzTraP2, band interpolation and search for valleys (6 atoms, 20 bands, 654 irreducible k-points): 29 s on 4 vCPUs (Intel Xeon).", "Together these used 51 vCPU-minutes."]}}